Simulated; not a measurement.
{"formula": "MgAl2TeO6", "space_group": "C2/c", "property": "elastic stiffness", "method": {"name": "r²SCAN, from the stresses under strains of about 1% with the atoms relaxed, at 0 K", "program": "dft", "known_error": "In our tests of r²SCAN on semiconductors and insulators without moments, the bulk modulus was typically 6% from the measured one (167 crystals), and the shear modulus 4%, mostly too high (57)."}, "notes": ["The constants are the independent ones, in Voigt's notation, with x along a and y in the plane of a and b.", "The first three moduli are a polycrystal's, as Hill's means of Reuss's and Voigt's bounds, and they give the sound speeds and the Debye temperature. The hydrostatic bulk modulus is a single crystal's, in the limit of zero pressure. The minimum conductivity is Cahill's estimate of what vibrations alone would carry in the same solid fully disordered, at high temperature, and isn't the crystal's.", "An elastically stable crystal can still have unstable vibrations.", "The values leave out spin–orbit coupling.", "The remaining notes are on the crystal's structure and ground state.", "The gap in r²SCAN is typically 20 to 30% too narrow, by our tests."], "values": {"bulk_modulus_GPa": 110, "shear_modulus_GPa": 62.1, "young_modulus_GPa": 157, "poisson_ratio": 0.26, "elastically_stable": true, "elastic_constants_GPa": {"C11": 188, "C12": 93.5, "C13": 65.5, "C22": 154, "C23": 55.2, "C33": 242, "C44": 82.8, "C55": 62.6, "C66": 61.5, "C15": -1.7, "C25": 19.7, "C35": 20.0, "C46": 6.7}, "density_g_per_cm3": 4.35, "hydrostatic_bulk_modulus_GPa": 107, "bulk_modulus_bounds_GPa": [107, 112], "shear_modulus_bounds_GPa": [58.2, 66.0], "universal_anisotropy_index": 0.72, "bulk_over_shear_modulus": 1.76, "young_moduli_along_x_y_z_GPa": [122, 99.0, 210], "linear_compressibilities_along_x_y_z_per_TPa": [2.1, 4.55, 2.71], "longitudinal_sound_speed_km_per_s": 6.65, "transverse_sound_speed_km_per_s": 3.78, "mean_sound_speed_km_per_s": 4.2, "debye_temperature_K": 554, "minimum_lattice_thermal_conductivity_W_per_m_K": 1.5}, "structure": {"cell": {"a": 10.083, "b": 8.618, "c": 5.475, "beta": 104.35}, "sites": [["Mg", "4e", 0, 0.0938, 0.25], ["Al", "8f", 0.2089, 0.405, 0.2597], ["Te", "4e", 0, 0.7186, 0.25], ["O", "8f", 0.1047, 0.1087, 0.6469], ["O", "8f", 0.1198, 0.2398, 0.1125], ["O", "8f", 0.1653, 0.4454, 0.54]], "relaxed_in": "r²SCAN", "starting_structure": "a calculated one from the Alexandria database"}, "ground_state": {"method": "r²SCAN", "program": "dft", "energy_above_hull_meV_per_atom": 72, "magnetic_order": "none"}, "run_times": {"this_property": ["r²SCAN relaxation in a fixed cell for the elastic constants, 9 runs (20 atoms, 90 k-points): from 12 s (4 steps) to 22 s (6 steps) on 16 vCPUs (AMD EPYC), summing to 2.5 min."]}}